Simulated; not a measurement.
{"formula": "Ba3Sr6Mg", "space_group": "P2_1/m", "property": "Bader charges", "method": {"name": "r²SCAN, with Bader's analysis of the density", "program": "our DFT code", "known_error": "In our tests on over 100 crystals, our DFT code's and VASP's mean charges of an element differed by 0.01 e in the median, and by about 0.3 e at most, in perchlorates, where our DFT code's match a calculation with all the electrons."}, "notes": ["Sites are numbered by element in the order of the structure's list, and are given only where an element's atoms differ by 0.05 e or more.", "A Bader charge is not an oxidation state: in a salt it's usually smaller, and in an alloy it also counts how the atoms share the space.", "Our own script averages the atoms' charges, and gives any maximum of the density on a bond between two like atoms of a non-metal or metalloid to those atoms.", "Electrons between the atoms, as in an electride, count as an atom's unless the density has a maximum there."], "caution": "The crystal's structure or ground state is in some doubt; see the notes after the results.", "structure": {"cell": {"a": 13.995, "b": 4.447, "c": 18.708, "beta": 101.36}, "sites": [["Ba", "2e", 0.0718, 0.25, 0.3046], ["Ba", "2e", 0.229, 0.25, 0.7877], ["Ba", "2e", 0.6078, 0.25, 0.345], ["Sr", "2e", 0.1221, 0.25, 0.5577], ["Sr", "2e", 0.3662, 0.25, 0.4523], ["Sr", "2e", 0.492, 0.25, 0.1083], ["Sr", "2e", 0.6612, 0.25, 0.7477], ["Sr", "2e", 0.7421, 0.25, 0.0095], ["Sr", "2e", 0.9978, 0.25, 0.9032], ["Mg", "2e", 0.2066, 0.25, 0.1251]], "relaxed_in": "r²SCAN", "starting_structure": "a calculated one from the Alexandria database"}, "values": {"mean_charges_e": {"Ba": 0.36, "Sr": 0.22, "Mg": -2.01}, "charges_of_unlike_sites_e": {"Ba1": 0.49, "Ba2": 0.32, "Ba3": 0.27, "Sr1": -0.32, "Sr2": -0.17, "Sr3": 0.47, "Sr4": 0.42, "Sr5": 0.23, "Sr6": 0.66}, "mean_basin_volumes_Å3": {"Ba": 56.2, "Sr": 54.0, "Mg": 69.6}, "electrons_outside_the_atoms_per_formula_unit": 0.36}, "ground_state": {"method": "r²SCAN", "program": "our DFT code", "energy_above_hull_meV_per_atom": 34, "magnetic_order": "antiferromagnetic"}, "notes_on_the_results": {"notes": ["The density has maxima away from the nuclei, whose 0.36 electrons per formula unit belong to no atom.", "The remaining notes are on the crystal's structure and ground state.", "DFT often gives a metal weak moments that the real one lacks, so this one's may not be real."]}, "run_times": {"this_property": ["Our DFT code, r²SCAN single point with Bader charges, with its SCF unconverged (40 atoms, 48 k-points, spin-polarised): 25 min on 16 vCPUs (Intel Xeon).", "Our DFT code, r²SCAN single point with Bader charges (40 atoms, 48 k-points, spin-polarised): 23 min on 32 vCPUs (AMD EPYC).", "Together these used 19 vCPU-hours."]}}